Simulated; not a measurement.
{"formula": "Y2CoNi3", "space_group": "R-3m", "property": "magnetic ground state among collinear orders", "method": {"name": "r²SCAN", "program": "dft", "known_error": "On metals of V to Ni other than oxides and halides in our tests, it told rightly whether a magnet has a net moment or is an antiferromagnet in 82 of 96, made strong magnets' net moments 14% too large on average, and gave moments to 13 of 22 that have no magnetic order. Its competing phases and elements may have used any of our builds. Put on one zero, their energies agreed within 0.13 meV per atom in nine of ten, but about one magnetic run in fifty ended in another state."}, "notes": ["The moments are spins alone, and a site's is that within a sphere whose radius is about 0.4 of its atom's shortest bond.", "r²SCAN puts the magnetic metals Cr, Fe and Co too low in energy beside many of their compounds, so one that has been made can seem unstable, most of all where that element is among its competing phases.", "Plain r²SCAN's moments in the antiferromagnetic metals that we tested were about right where the measured ones are large, but 1 to 2 μB too high where those are about 2 μB or less. Plain r²SCAN also gives moments, small or large, to many metals that have no magnetic order."], "caution": "Some of these results are doubtful; see the notes after them.", "structure": {"cell": {"a": 5.067, "c": 12.307}, "sites": [["Y", "6c", 0, 0, 0.3747], ["Ni", "9d", 0.5, 0, 0.5], ["Co", "3a", 0, 0, 0]], "relaxed_in": "r²SCAN", "starting_structure": "a guess, made by putting other elements into a known structure and scaling its cell"}, "values": {"magnetic_order": "antiferromagnetic", "kind_of_order_is_decided_in_this_method": true, "net_moment_μB_per_formula_unit": 0.0, "site_moments_μB": {"Y": [0.05, -0.05], "Ni": [0.22, -0.22, 0.0], "Co": [1.42, -1.42]}, "list_of_orders": [{"order": "parallel spins", "energy_meV_per_magnetic_atom": 0}, {"order": "the ground state's order (spins opposed in 1/3 of the Co–Co pairs at 5.03 Å, 2/3 at 5.07 Å and all at 7.14 Å)", "energy_meV_per_magnetic_atom": 2.7}, {"order": "spins opposed in 1/3 of the Co–Co pairs at 5.03 Å, 2/3 at 5.07 Å and 2/3 at 7.14 Å", "energy_meV_per_magnetic_atom": 24}, {"order": "spins opposed in all of the Co–Co pairs at 5.03 Å, none at 5.07 Å and all at 7.14 Å", "energy_meV_per_magnetic_atom": 24}]}, "ground_state": {"method": "r²SCAN", "program": "dft", "energy_above_hull_meV_per_atom": 61}, "notes_on_the_results": {"notes": ["By their coarse meshes of k-points, the list's energies can be several meV off.", "Spins are opposed in 1/3 of the Co–Co pairs at 5.04 Å and in 2/3 at 5.07 Å. The spins form alternating (101) layers, 4.1 Å apart.", "This is the lowest state found from six collinear starts. The list's distances and energies, per Co, are from rougher runs with fewer k-points, on the structure relaxed from parallel spins. With the two compared states relaxed and with the full k-points, this state lies 6.5 meV per Co below parallel spins. The list leaves out further states, from +36 up.", "In its magnetic order, a distortion strains the crystal by up to 0.8%, which is averaged out in the structure that is given."]}}